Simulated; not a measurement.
{"conductor": "Cu (fcc)", "space_group": "Fm-3m (225)", "shape": "a free-standing (110) film", "atoms_in_the_bare_cut's_repeat": "Cu6", "cover_on_the_upper_face": "H", "nominal_thickness_nm_at_r²SCAN's_lattice": 0.76, "series": ["The (110) films of Cu (fcc), with H on the upper face", "Covers on the 0.76 nm (110) film of Cu (fcc)"], "about": "The ballistic conductance counts the channels that are open along the current, with the atoms at rest. It's the most that this perfect periodic structure could pass, with ideal contacts, and isn't a resistivity: a real line conducts far less once it's longer than a mean free path, and roughness can scatter its surface's states most.", "method": "Plane-wave PAW DFT in VASP, in r²SCAN, PBEsol and RPBE, at 450 eV, with the datasets H and Cu, about 13 Å of vacuum and no dipole correction. The structure is r²SCAN's, and in PBEsol and RPBE it's scaled evenly to that method's own bulk volume, without being relaxed again. The self-consistent run, which gives the work function, has a Gaussian smearing of 0.06 eV, and k-points that span 96 Å or more. In its fixed potential we took the bands and their slopes at 126 k-points in r²SCAN. Our own script then continued each level linearly across its cell of that mesh, found the chemical potential at 300 K, and averaged the number of open channels over the electrons' energies. The bulk's values are calculated likewise, along the same direction. The nominal thickness is that of a layer that holds the conductor's atoms at the bulk's mean volume for an atom. The adsorption energy is over the bare film and half of a molecule of H2, at 0 K and with no zero-point energy, so a negative one binds. 1 fΩ m² is 10⁻¹⁵ Ω m², and one quantum is 77.5 µS.", "structure_found_by": "It's a flat cut through the crystal. It keeps r²SCAN's bulk lattice along its plane, in the shortest repeat. PBEsol relaxed all its atoms, both as cut and from a shaken start with no symmetry. The shaken one ended no lower, to within 4 meV, so r²SCAN then relaxed the other. Longer repeats and other packings weren't searched, so it needn't be the lowest form, and a real film might reconstruct or break up. One H atom in each 2 of those repeats was then set on the upper face at 6 places in turn, and the whole film was shaken and relaxed in PBEsol. Those ended up to 0.08 eV apart, and r²SCAN relaxed the lowest, in any symmetry that it nearly had and that cost it no energy. It did the same for the next that was over 0.02 eV higher, and this is the lower of the two. Other coverages, other orders and starts beneath the face weren't tried. The cover has one atom in every 2 repeats of the bare film, or 5.5 per nm². It's perfectly ordered, so it changes the bands but scatters nothing. Its atoms lie 4.4 Å apart, in rows that are 4.1 Å apart and run at 55° to [1-10] and 35° to [001]. r²SCAN's relaxation has 0.1 eV of smearing, and k-points that span 40 Å or more. With those it also tried a start with parallel moments and one with mixed signs. No moment of 0.1 μB stayed that lowers the cell by 3 meV, so the final runs start with no spin.", "tests": "Our sums gave free electrons' exact conductance within 1% in one, two and three dimensions, but they can miscount at a node or a small gap, usually upwards, unless the mesh there is very fine. Several metals' bulk conductances are within about 1% of those that a second code, our DFT code, gave by another method, and CoSi's and CuAl2's within 3%. A finer mesh moved most tested bulks' by at most about 1%. In seven films, of Cu, Ru, Mo, NiAl, MoP, CoSi and NbAs, a cutoff of 600 eV, 5 Å more vacuum, denser k-points or a finer mesh for the bands moved r²SCAN's conductance by at most 1.1%, its excess energy by 0.4% and its work function by 0.03 eV (0.7%). ", "lab_check": "The conductance hasn't been checked against measurements. The work functions missed our check, on 24 clean faces of ten elements, in films of 1.5 nm or more, against Derry, Kern and Worth's recommended values (as arXiv:1902.07811 quotes them). On average r²SCAN's were 0.28 eV (5.9%) off, PBEsol's 0.20 eV (4.2%) and RPBE's 0.41 eV (8.7%), mostly too low, where our mark was 5%. Their changes between faces were 38 to 43% off, against a mark of 35%, though about 89% had the right sign.", "results": {"r²SCAN": {"ballistic_conductance_along": {"[1-10]": {"in_quanta_of_2e2_over_h_per_nm_of_width": 7.1, "per_area_of_the_cross_section_per_fOhm_m2": 0.726, "the_bulk's_per_fOhm_m2": 1.17, "over_the_bulk's": 0.618, "over_the_bare_film's": 0.546, "quanta_with_the_chemical_potential_shifted_by_eV": {"-0.2": 7.84, "-0.1": 7.33, "+0.1": 7.44, "+0.2": 7.33}, "conductivity_over_the_bulk's_if_all_states_had_one_lifetime": 0.466}, "[001]": {"in_quanta_of_2e2_over_h_per_nm_of_width": 7.24, "per_area_of_the_cross_section_per_fOhm_m2": 0.739, "the_bulk's_per_fOhm_m2": 1.11, "over_the_bulk's": 0.668, "over_the_bare_film's": 0.704, "quanta_with_the_chemical_potential_shifted_by_eV": {"-0.2": 7.23, "-0.1": 7.35, "+0.1": 7.43, "+0.2": 7.34}, "conductivity_over_the_bulk's_if_all_states_had_one_lifetime": 0.586}}, "density_of_states_at_the_chemical_potential_per_eV_and_atom_of_the_conductor": 0.239, "the_bulk's_density_of_states": 0.282, "mean_of_the_two_faces'_work_functions_eV": 4.67, "adsorption_energy_eV_per_atom": -0.29}, "PBEsol": {"lengths_scaled_by": 0.9966, "ballistic_conductance_along": {"[1-10]": {"in_quanta_of_2e2_over_h_per_nm_of_width": 7.05, "per_area_of_the_cross_section_per_fOhm_m2": 0.722, "the_bulk's_per_fOhm_m2": 1.18, "over_the_bulk's": 0.61, "over_the_bare_film's": 0.537, "quanta_with_the_chemical_potential_shifted_by_eV": {"-0.2": 8.07, "-0.1": 7.54, "+0.1": 7.38, "+0.2": 7.33}, "conductivity_over_the_bulk's_if_all_states_had_one_lifetime": 0.46}, "[001]": {"in_quanta_of_2e2_over_h_per_nm_of_width": 7.28, "per_area_of_the_cross_section_per_fOhm_m2": 0.746, "the_bulk's_per_fOhm_m2": 1.12, "over_the_bulk's": 0.667, "over_the_bare_film's": 0.704, "quanta_with_the_chemical_potential_shifted_by_eV": {"-0.2": 7.16, "-0.1": 7.19, "+0.1": 7.32, "+0.2": 7.42}, "conductivity_over_the_bulk's_if_all_states_had_one_lifetime": 0.584}}, "density_of_states_at_the_chemical_potential_per_eV_and_atom_of_the_conductor": 0.247, "the_bulk's_density_of_states": 0.295, "mean_of_the_two_faces'_work_functions_eV": 4.75, "adsorption_energy_eV_per_atom": -0.34}, "RPBE": {"lengths_scaled_by": 1.0272, "ballistic_conductance_along": {"[1-10]": {"in_quanta_of_2e2_over_h_per_nm_of_width": 7.28, "per_area_of_the_cross_section_per_fOhm_m2": 0.723, "the_bulk's_per_fOhm_m2": 1.12, "over_the_bulk's": 0.647, "over_the_bare_film's": 0.584, "quanta_with_the_chemical_potential_shifted_by_eV": {"-0.2": 7.47, "-0.1": 7.16, "+0.1": 7.35, "+0.2": 7.42}, "conductivity_over_the_bulk's_if_all_states_had_one_lifetime": 0.515}, "[001]": {"in_quanta_of_2e2_over_h_per_nm_of_width": 7.01, "per_area_of_the_cross_section_per_fOhm_m2": 0.697, "the_bulk's_per_fOhm_m2": 1.05, "over_the_bulk's": 0.663, "over_the_bare_film's": 0.712, "quanta_with_the_chemical_potential_shifted_by_eV": {"-0.2": 6.9, "-0.1": 7.14, "+0.1": 7.27, "+0.2": 7.49}, "conductivity_over_the_bulk's_if_all_states_had_one_lifetime": 0.586}}, "density_of_states_at_the_chemical_potential_per_eV_and_atom_of_the_conductor": 0.257, "the_bulk's_density_of_states": 0.309, "mean_of_the_two_faces'_work_functions_eV": 4.49, "adsorption_energy_eV_per_atom": -0.06}}, "agreement_on_the_conductance_per_area": {"[1-10]": {"range_across_methods_as_percent_of_their_mean": 0, "it_is": "below the bulk's in every method"}, "[001]": {"range_across_methods_as_percent_of_their_mean": 7, "it_is": "below the bulk's in every method"}}, "inside_the_film": {"about": "In r²SCAN. The shares of the conductance along [1-10] weigh each state by its projections on the atoms' spheres, which favour d orbitals.", "layers": 6, "spacings_of_the_top_layers_in_the_bulk_and_here_A": [[1.264, 1.222], [1.264, 1.282], [1.264, 1.252]], "the_cover": {"atoms_per_nm2": 5.5, "height_over_the_conductor's_highest_atom_A": 1.08, "bonds_within_1.25_times_its_shortest_A": {"Cu": [1.63, 1.63]}, "percent_of_the_conductance": 0.4}, "percent_of_the_conductance_by_layer_from_the_top": [["Cu2", 15.7], ["Cu2", 17.1], ["Cu2", 17.1], ["Cu2", 17.2], ["Cu2", 16.4], ["Cu2", 16.1]]}, "structure_in_r²SCAN": {"repeat_A": [[2.5284, 3.5756, 0.0], [-2.5284, 3.5756, 0.0]], "currents'_directions": {"[1-10]": [1.0, 0.0, 0.0], "[001]": [0.0, 1.0, 0.0]}, "atoms_A": [["Cu", 1.363, 1.807, 7.589], ["Cu", 0.118, 0.001, 8.731], ["Cu", 1.363, 1.8, 10.048], ["Cu", 0.099, 0.001, 11.3], ["Cu", 1.363, 1.748, 12.582], ["Cu", 0.063, 0.001, 13.804], ["Cu", 1.363, 5.346, 7.589], ["Cu", 0.079, 3.577, 8.731], ["Cu", 1.363, 5.354, 10.048], ["Cu", 0.098, 3.577, 11.3], ["Cu", 1.363, 5.405, 12.582], ["Cu", 0.134, 3.577, 13.804], ["H", -1.166, 0.001, 14.879]]}, "run_times": ["r²SCAN relaxation of a bulk crystal, in VASP (1 atoms): 18 s on 16 vCPUs (AMD EPYC).", "r²SCAN bands of a bulk crystal, in VASP (1 atoms): 175 s on 16 vCPUs (AMD EPYC).", "PBEsol relaxation of a bulk crystal, in VASP, 2 runs (1 atoms): 5 to 10 s each on 16 vCPUs (AMD EPYC).", "PBEsol bands of a bulk crystal, in VASP (1 atoms): 83 s on 16 vCPUs (AMD EPYC).", "RPBE relaxation of a bulk crystal, in VASP, 2 runs (1 atoms): 6 to 14 s each on 16 vCPUs (AMD EPYC).", "RPBE bands of a bulk crystal, in VASP (1 atoms): 78 s on 16 vCPUs (AMD EPYC).", "PBEsol relaxation of a film, in VASP, 10 runs (6 to 13 atoms): 51 to 2,181 s each on 16 vCPUs (AMD EPYC, Intel Xeon).", "r²SCAN relaxation of a film, in VASP, 3 runs (6 to 13 atoms): 407 to 987 s each on 16 vCPUs (AMD EPYC, Intel Xeon).", "r²SCAN single point of a film, in VASP, 7 runs (6 to 13 atoms): 251 to 1,217 s each on 16 vCPUs (AMD EPYC).", "r²SCAN bands of a film, in VASP, 2 runs (6 to 13 atoms): 2,262 to 2,392 s each on 16 vCPUs (AMD EPYC).", "r²SCAN single point of a bulk crystal, in VASP (1 atoms): 209 s on 16 vCPUs (AMD EPYC).", "PBEsol bands of a film, in VASP, 2 runs (6 to 13 atoms): 800 to 1,001 s each on 16 vCPUs (AMD EPYC).", "PBEsol single point of a bulk crystal, in VASP (1 atoms): 167 s on 16 vCPUs (AMD EPYC).", "RPBE bands of a film, in VASP, 2 runs (6 to 13 atoms): 725 to 1,250 s each on 16 vCPUs (AMD EPYC).", "RPBE single point of a bulk crystal, in VASP (1 atoms): 144 s on 16 vCPUs (AMD EPYC).", "r²SCAN relaxation of a molecule, in VASP, 2 runs (2 atoms): 26 to 31 s each on 16 vCPUs (AMD EPYC).", "r²SCAN single point of a molecule, in VASP (2 atoms): 12 s on 16 vCPUs (AMD EPYC).", "PBEsol single point of a film, in VASP (6 atoms): 209 s on 16 vCPUs (AMD EPYC).", "PBEsol relaxation of a molecule, in VASP, 2 runs (2 atoms): 6 to 11 s each on 16 vCPUs (AMD EPYC, Intel Xeon).", "PBEsol single point of a molecule, in VASP (2 atoms): 7 s on 16 vCPUs (AMD EPYC).", "RPBE single point of a film, in VASP (6 atoms): 251 s on 16 vCPUs (AMD EPYC).", "RPBE relaxation of a molecule, in VASP, 2 runs (2 atoms): 6 to 25 s each on 16 vCPUs (AMD EPYC).", "RPBE single point of a molecule, in VASP (2 atoms): 8 s on 16 vCPUs (AMD EPYC)."]}